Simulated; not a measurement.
{"formula": "K5Na3Mo4O16", "space_group": "P1", "property": "point defect", "of": {"defect": "Na on K's site", "site": ["K", "1a", 0, 0, 0]}, "method": {"name": "HSE06 supercell at one k-point, with the atoms held where r²SCAN left them after a search in PBEsol, and corrected for its size", "program": "VASP 6.6.1, with our DFT code for the band gap and the permittivities, and pydefect 0.10.1 for the correction"}, "notes": ["An electron that might trap itself beside it wasn't sought.", "The remaining notes are on the crystal's structure and ground state.", "In a wide-gap oxide of Ti, V, Nb, Ta, Mo or W, the gap in r²SCAN is typically 0 to 15% below the measured edge of absorption, by our tests."], "caution": "Some of these results are doubtful; see the notes after them.", "values": {"stable_charges": null, "transition_levels": null}, "structure": {"cell": {"a": 5.924, "b": 5.942, "c": 15.027, "alpha": 90.99, "beta": 89.56, "gamma": 119.13}, "sites": [["K", "1a", 0, 0, 0], ["K", "1a", 0.092, 0.0808, 0.4989], ["K", "1a", 0.4081, 0.7124, 0.1714], ["K", "1a", 0.6388, 0.3052, 0.8316], ["K", "1a", 0.7844, 0.4251, 0.3357], ["Na", "1a", 0.3369, 0.6683, 0.6787], ["Na", "1a", 0.705, 0.3585, 0.082], ["Na", "1a", 0.725, 0.3771, 0.5894], ["Mo", "1a", 0.0089, 1.0139, 0.7227], ["Mo", "1a", 0.0715, 0.0484, 0.2226], ["Mo", "1a", 0.3383, 0.6676, 0.9411], ["Mo", "1a", 0.4262, 0.7346, 0.4535], ["O", "1a", 0.0015, 0.5327, 0.9578], ["O", "1a", 0.0516, 0.1085, 0.8353], ["O", "1a", 0.1559, 0.5929, 0.5263], ["O", "1a", 0.3021, 0.225, 0.6675], ["O", "1a", 0.3169, 0.6342, 0.3435], ["O", "1a", 0.4117, 0.202, 0.2104], ["O", "1a", 0.4311, 0.7103, 0.8283], ["O", "1a", 0.4519, 0.4808, 0.9964], ["O", "1a", 0.4876, 0.973, -0.0041], ["O", "1a", 0.5732, 0.0733, 0.4673], ["O", "1a", 0.6389, 0.6221, 0.4865], ["O", "1a", 0.7585, 0.0526, 0.6735], ["O", "1a", 0.9464, 0.6915, 0.7081], ["O", "1a", 0.9367, 0.7466, 0.1657], ["O", "1a", 0.9529, 0.2314, 0.1678], ["O", "1a", 0.9652, 0.994, 0.3335]], "relaxed_in": "r²SCAN", "starting_structure": "a calculated one from the Materials Project"}, "ground_state": {"method": "r²SCAN", "program": "our DFT code", "energy_above_hull_meV_per_atom": 6, "magnetic_order": "none"}, "notes_on_the_results": {"notes": ["Charges from +2 to −2 were calculated, in a supercell of 84 atoms whose images lie 10.2 Å apart. There, at one mean-value k-point, away from Γ, VASP relaxed 21 defect structures with PBEsol, and then, with r²SCAN, the best at each charge that the defect held. A relaxation stops, often at its first step in the second functional, once it is predicted to gain under 4 meV more in the first or 8 meV in the second, and that gain is counted. One that runs out of steps may have up to 50 meV left. The size correction (after Kumagai and Oba) uses a static permittivity of 6.0 to 8.2 by axis. Of three sites it is on the one that is lowest at a charge of 0, by 0.12 and 0.16 eV in PBEsol. Its other charges were started only there, and on another site its levels may differ. Of the five sites that K has, only three were calculated.", "VASP then ran HSE06 on three of the defect's structures and on the perfect cell, with the atoms held. Those are the states that were stable in r²SCAN or might become so, and the hybrid hasn't tested any other charge. The valence-band top is the perfect cell's highest level, moved by r²SCAN's step from its k-point to the true top, and the gap of 5.9 eV is HSE06's by our DFT code.", "Its levels in HSE06 aren't settled, since the study in r²SCAN, with self-interaction taken out, traps a hole on it, and the hybrid binds it less than that study does, and by under 0.6 eV if at all, on a structure from that study.", "Counting from the valence-band top, the study from r²SCAN's energies, in the same gap, has (+2/+1) unsettled at 0.33 eV; (+1/0) at 1.12 eV. That study's energy at a charge of +1 isn't plain r²SCAN's, whose self-interaction tends to spread a carrier. The trapped hole's energy is taken from its orbital, as calculated in the same structure without that carrier. Not all of that study's levels are settled.", "These further numbers aren't settled. By HSE06's own states, at +2, +1 and 0, the metastable (+1/0) lies 0.59 eV above the valence-band top, and (+2/0) lies 0.84 eV above the valence-band top.", "The remaining notes are on the crystal's structure and ground state.", "The crystal's relaxation moved far from the starting structure."], "on_the_method": {"known_error": "This sort of defect wasn't checked systematically, but donors' levels deeper than 0.1 eV were 0.3 eV from measured ones on average, and anion vacancies' 0.5 eV."}}, "run_times": {"this_property": ["Our DFT code, r²SCAN single point (28 atoms, 24 k-points): 16 s on 16 vCPUs (Intel Xeon).", "Our DFT code, HSE06 single point with band energies (28 atoms, 12 k-points, bands at 3 k-points): 3.5 min on 16 vCPUs (Intel Xeon).", "Our DFT code, r²SCAN single point with band energies (28 atoms, 50 k-points, bands at 4 k-points): 12 s on 16 vCPUs (AMD EPYC).", "Our DFT code, r²SCAN DFPT Γ-point phonons, permittivity and Born charges with their ground state (28 atoms, 24 k-points, further k-points of its own for the field's response): 89 s on 16 vCPUs (AMD EPYC).", "pydefect, finite-size charge corrections, 36 runs: 2 to 7 s each on 4 vCPUs, summing to 1.7 min.", "Its runs, timed or not, include those on the perfect crystal, and the semilocal search for the defect's structures."]}}